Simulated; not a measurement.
{"formula": "La8AsSe4S3", "space_group": "R-3m", "property": "optical response and colour of a metal", "method": {"name": "r²SCAN+rVV10", "program": "dft", "known_error": "In our tests on 21 metals, its reflectance near 633 nm missed the measured one by 4 percentage points in the median, but by 19 to 28 in copper, TiN and AuAl₂, and in an earlier test by 38 in VN."}, "notes": ["The spectrum is that of independent particles, without local fields or spin–orbit coupling. The free electrons' damping isn't calculated, but taken as 0.1 eV. The transitions between bands are smeared by 0.1 eV, and their lifetimes, which would smooth peaks and dips, are left out.", "A reflectance is a flat surface's at normal incidence, and the colour is that of its mirror reflection in daylight. They and ε are means over polarisations. The film is free-standing and has that mean ε, and the sunlight is AM1.5G. The sphere is far smaller than the wavelength, and a value for a range is a mean over photon energy. The dip is the lowest clear local minimum from 390 to 750 nm, and its place is only rough.", "r²SCAN+rVV10 misplaces the f levels of La, so the transitions from or to them are unreliable.", "The lowest plasmon is taken as the first energy at which ε₁ rises through zero with an ε₂ under 2, or under 5 if that zero is sharp. The strongest peak of energy loss can lie far higher."], "structure": {"cell": {"a": 8.479, "c": 20.988}, "sites": [["La", "6c", 0, 0, 0.2562], ["La", "18h", 0.1646, 0.8354, 0.5884], ["As", "3a", 0, 0, 0], ["Se", "3b", 0, 0, 0.5], ["Se", "9d", 0.5, 0, 0.5], ["S", "9e", 0.5, 0, 0]], "relaxed_in": "r²SCAN+rVV10", "starting_structure": "a calculated one from the Alexandria database"}, "values": {"unscreened_plasma_energy_of_free_electrons_eV": 3.48, "least_unscreened_plasma_energy_over_polarisations_eV": 2.91, "polarisation_of_plasmon_and_onset": "across c", "lowest_plasmon_eV": 2.03, "interband_onset_eV": null, "width_of_clear_window_above_plasmon_eV": 0.0, "reflectance_percent": {"450 nm": 18, "550 nm": 12, "633 nm": 31, "650 nm": 39}, "permittivity_at_633_nm": {"ε1": -0.74, "ε2": 1.9}, "dip_in_reflectance": {"wavelength_nm": 560, "reflectance_percent": 11}, "interband_ε2": {"0.5 eV": 62, "0.75 eV": 20, "1 eV": 8.1, "1.25 eV": 3.8, "1.5 eV": 2.4, "2 eV": 1.8, "3 eV": 3.3, "5 eV": 6.0}, "plasmonic_quality_−ε1/ε2_at_633_nm": 0.38, "colour_CIELAB": {"L*": 46, "a*": 18, "b*": -6, "C*": 19}, "sunlight_absorbed_by_an_opaque_piece_percent": 47, "daylight_through_a_10_nm_film_percent": 78, "width_of_hyperbolic_range_eV": 0.0, "absorption_of_a_small_sphere_in_water_um2_per_um3": {"400 to 700 nm": 25, "700 to 1350 nm": 23}, "mean_interband_ε2_from_800_to_2500_nm": 15}, "ground_state": {"method": "r²SCAN+rVV10", "program": "dft", "energy_above_hull_meV_per_atom": 4, "magnetic_order": "none"}, "notes_on_the_results": {"notes": ["The free electrons' plasma energy is 3.48 eV (3.7 across c and 2.9 along c). The plasmon is given for light polarised across c, where the crystal conducts best. With the transitions between bands, the lowest plasmon lies at 2.03 eV, where that polarisation's ε₁ rises through zero and ε₂, with the free electrons' part, is 1.9. By axis, the lowest plasmons are: 2.03 eV across c and none under 8 eV (a zero at 0.38 eV is too damped) along c.", "Up to 8 eV, the mean ε₂ of the transitions between bands has local peaks of 3.5 at 2.8 eV and 8.4 at 5.5 eV. For light polarised across c, the ε₂ of the transitions between bands is already over 1 at 0.3 eV, the lowest energy that is looked at, so no onset is given. It is over 1 at the plasmon, so no clear window, in which it would stay under 1, opens there.", "Between 0.5 and 5 eV, a small sphere of it in water absorbs with its most prominent peak at 1.73 eV, where its cross-section for each volume is 78 μm² per μm³ and ε is −3.1 + 2.2i for the polarisation that absorbs most. The sphere's plasmon needs ε₁ near −3.5 and a small ε₂.", "From 0.38 eV to 0.49 eV, ε₁ is negative for one polarisation and positive for another, and that is the widest of several such stretches. But to count as hyperbolic it has to be larger in size than ε₂ in both, and no such range is 0.05 eV wide. Within that stretch it comes nearest at 0.44 eV, where ε is −127 + 67i across c and 15 + 94i along c."]}, "run_times": {"this_property": ["r²SCAN+rVV10 single point with independent-particle optics (16 atoms, 5×5×5 k-mesh, 308 bands, k·p interpolation between the k-points): 73 s on 16 vCPUs (AMD EPYC)."]}}